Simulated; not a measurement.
{"formula": "KNa2UF6", "space_group": "R3", "property": "effective masses", "method": {"name": "r²SCAN+U without spin–orbit coupling or phonons, as the bare bands' conductivity masses, averaged over each edge's carriers at 300 K", "program": "The DFT code and BoltzTraP2 26.3.1"}, "notes": ["A carrier's mass is the harmonic mean over directions.", "The distance to the next band is the least at one k-point, among the states within 0.1 eV of the edge.", "A density-of-states mass is that of one band with both spins which would hold as many carriers.", "The moments are held in their order, which a real crystal may have lost at 300 K. Another order, even of nearly the same energy, can halve or double a heavy mass.", "Values are capped at 50 mₑ. A heavier mass is only rough, and the interpolation's noise can make it far too light.", "These masses can depend strongly on the U, and with the same U two codes differed by a quarter in one of our tests. Real carriers in such a crystal may hop as small polarons, which are left out.", "In reality an actinide's 5f bands are much changed by spin–orbit coupling and by correlation, which are left out, so the figures for any edge that is made of them are only a rough guide.", "Coordinates of k are in the reciprocal axes of the conventional cell.", "The remaining notes are on the crystal's structure and ground state.", "The ground state's moments on uranium are the spins alone, without the orbital moments that spin–orbit coupling brings. The real moments on uranium, and their order, may be quite different, or they may vanish.", "In our tests on UO₂, CeO₂ and CeF₃, the gap in r²SCAN+U was about 1 to 3 eV too narrow (against the measured gaps in Chen and Kaltsoyannis, J. Phys. Chem. C 126, 11426, 2022; Lukens et al., Chemical Science, 2023; and Itoh et al., Journal of Luminescence, 2009).", "With spin–orbit coupling a gap in r²SCAN+U is usually too narrow, so it needn't be nearer the real one than the gap without.", "r²SCAN+U can choose the wrong magnetic order, or give one to a crystal that really has none."], "caution": "Some of these results are doubtful; see the notes after them.", "values": {"electron_mass_mₑ": 0.62, "electron_masses_by_direction_mₑ": {"in the ab plane": 0.66, "along c": 0.55}, "electron_density_of_states_mass_mₑ": 0.39, "effective_density_of_conduction_states_at_300_K_per_cm3": 6.1e+18, "conduction_bottom_at": "Γ", "distance_to_the_next_conduction_band_of_its_spin_eV": 1.32, "distance_to_the_conduction_bottom_of_the_other_spin_eV": 0.14, "hole_mass_mₑ": "over 50", "hole_masses_by_direction_mₑ": {"in the ab plane": "over 50", "along c": "over 50"}, "hole_density_of_states_mass_mₑ": 33, "effective_density_of_valence_states_at_300_K_per_cm3": 4.7e+21, "valence_top_at": "zone-boundary point k = (0, 0, 1.5)", "distance_to_the_next_valence_band_of_its_spin_eV": 0.03, "distance_to_the_valence_top_of_the_other_spin_eV": "over 3"}, "structure": {"cell": {"a": 6.043, "c": 15.369}, "sites": [["K", "3a", 0, 0, 0], ["Na", "3a", 0, 0, 0.222], ["Na", "3a", 0, 0, 0.7298], ["U", "3a", 0, 0, 0.5131], ["F", "9b", 0.0399, 0.6909, 0.7971], ["F", "9b", 0.1005, 0.3682, 0.2879]], "relaxed_in": "r²SCAN+U (U = 1 eV on uranium)", "starting_structure": "a calculated one from the Alexandria database"}, "ground_state": {"method": "r²SCAN+U", "program": "dft", "energy_above_hull_meV_per_atom": 81, "magnetic_order": "ferromagnetic", "kind_of_order_is_decided_in_this_method": false}, "notes_on_the_results": {"notes": ["Holes, whose edge lies at the zone-boundary point k = (0, 0, 1.5): 790 mₑ in the ab plane and 610 along c, with a harmonic mean of 720. Their density-of-states mass, that of one band with both spins which would hold as many carriers as all their valleys do, is 32.5 mₑ. At the edge's own wavevector, the next band of its spin lies 0.07 eV lower. Among the states within 0.1 eV of the edge, that vertical distance falls to about 0.03 eV. The other spin's edge lies about 5.65 eV lower.", "The remaining notes are on the crystal's structure and ground state.", "The magnetic order is undecided, since the lowest states are too close to rank with confidence.", "The gap depends on the order: in r²SCAN+U and on the same k-points, another state, with opposed spins and no net moment, has a gap that is 0.08 eV wider."], "on_the_method": {"known_error": "We have no test on magnets or on bands as narrow as its holes', whose masses depend strongly on the functional and the U, and whose real carriers often hop as small polarons."}}, "run_times": {"this_property": ["r²SCAN+U single point with band energies, 5 runs (10 atoms, 6×6×6 k-mesh, spin-polarised): from 31 s (bands at 60 k-points) to 3.1 min (bands at 320 k-points) on 16 vCPUs (Intel Xeon), summing to 6.5 min.", "BoltzTraP2, band interpolation and Boltzmann transport (10 atoms, 5 bands, 202 irreducible k-points): 6 s on 4 vCPUs (AMD EPYC).", "Together these used 1.7 vCPU-hours."]}}